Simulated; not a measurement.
{"formula": "ZnSiN2", "space_group": "Pna2_1", "property": "point defect", "of": {"defect": "Yb on Zn's site"}, "method": {"name": "r²SCAN supercell at one k-point, searched from several starting structures in PBEsol, corrected for its size, and set against HSE06's band edges", "program": "VASP 6.6.1, with our DFT code for the band edges and the permittivity, and pydefect 0.10.1 for the correction", "known_error": "Levels of a 4f shell weren't checked against measurement, but in r²SCAN Eu's lay 1.1 and 2.9 eV nearer the valence band, in two crystals, than an empirical model of spectra puts them; formation energies were 0.5 eV off for Schottky and Frenkel pairs, nearly all in halides, and a like calculation of neutral oxygen vacancies was 0.8 eV off."}, "notes": ["Charges from +2 to −2 were calculated, in a supercell of 64 atoms whose images lie 9.6 Å apart. There, at one mean-value k-point, away from Γ, VASP relaxed 29 defect structures with PBEsol, and then, with r²SCAN, the best at each charge that the defect held. A relaxation stops, often at its first step in the second functional, once it is predicted to gain under 4 meV more in the first or 8 meV in the second, and that gain is counted. One that runs out of steps may have up to 50 meV left. The size correction (after Kumagai and Oba) uses a static permittivity of 9.0 to 9.8 by axis.", "An electron that might trap itself beside it wasn't sought. Only the nearest neighbours are listed, so longer bonds may be left out.", "The remaining notes are on the crystal's structure and ground state.", "The gap in r²SCAN is typically 20 to 30% too narrow, by our tests."], "caution": "Some of these results are doubtful; see the notes after them.", "structure": {"cell": {"a": 5.235, "b": 6.254, "c": 5.022}, "sites": [["Zn", "4a", 0.0836, 0.1245, 0], ["Si", "4a", 0.0727, 0.6251, 0.001], ["N", "4a", 0.0555, 0.5988, 0.3469], ["N", "4a", 0.1077, 0.1519, 0.4055]], "relaxed_in": "r²SCAN", "starting_structure": "a calculated one from the Materials Project"}, "values": {"stable_charges": null, "transition_levels": null, "formation_energy_with_fermi_level_at_valence_band_top_eV": null, "formation_energy_with_fermi_level_in_mid_gap_eV": null}, "ground_state": {"method": "r²SCAN", "program": "our DFT code", "energy_above_hull_meV_per_atom": 0, "magnetic_order": "none"}, "notes_on_the_results": {"notes": ["The band edges are HSE06's, by our DFT code, 4.9 eV apart. Aligned by the mean electrostatic potential, HSE06's valence-band top lies 0.70 eV below r²SCAN's, and its conduction-band bottom 0.24 eV above r²SCAN's, whose gap is 3.91 eV with the supercell's settings. Unless it is said below, a deep level stays put while those edges move, so its depth changes by that edge's shift.", "The defect's levels aren't settled, since at a charge of +2 a run didn't finish or didn't settle.", "The study goes on without counting those runs of the defect, so none of the numbers below is settled. As the Fermi level rises through the gap, the defect's charge goes from +1 to 0. (+1/0) lies 2.59 eV above the valence-band top and 2.27 eV below the conduction-band bottom.", "At a charge of 0, it has 4 N at 2.22 to 2.25 Å, where Zn had 4 N at 2.04 Å. At a charge of +1, with one unpaired electron and 85% of the atoms' spin on one Yb, it has 4 N at 2.15 to 2.21 Å, where Zn had 4 N at 2.04 Å.", "Formation energy, not settled: 1.07 eV with the Fermi level in mid-gap (−1.35 eV at the valence-band top and 1.23 eV at the conduction-band bottom), under the conditions of growth that favour the defect most, with chemical potentials, counted from the elements at 0 K, of −2.18 eV for Yb and −0.04 eV for Zn, in equilibrium with solid Si₃N₄ from the Materials Project, solid YbZn₁₁ from the Materials Project and solid Yb₂SiN₃ (structure by analogy). Where the energy is below zero, the defect would form until it had moved the Fermi level.", "At a charge of 0 the defect can capture a hole from the valence-band top, which frees 2.59 eV. Its luminescence isn't settled, since its levels aren't, so these numbers are only for information. The atoms then move, by 0.9 amu^½ Å in mass-weighted distance, and give 0.42 eV to phonons, so the emission peaks at 2.16 eV. Of that relaxation, 0.22 eV is the correction for the cell's size, mostly for the ions' polarisation beyond it. The motion and its forces are only those within the cell. By the forces that set off that motion, the phonons' mean energy is 85 meV, and so the Huang–Rhys factor is 5.0. That makes the band 0.45 eV wide at half its height in the cold, and 0.46 eV at 300 K. The two states' parabolas cross 2.8 eV up, which is the classical barrier to capture without light. Any error in HSE06's gap passes into these energies.", "At a charge of +2 at least one starting structure didn't settle, or rearranged the whole cell, and is left out. Where Yb has a partly filled d or f shell, its levels are less sure, since r²SCAN misplaces such a shell. Spin–orbit coupling is left out, though it is strong in the f shell of Yb."]}, "run_times": {"this_property": ["Our DFT code, r²SCAN single point (16 atoms, 72 k-points): 8 s on 4 vCPUs (Intel Xeon 6975P-C).", "Our DFT code, HSE06 single point with band energies (16 atoms, 36 k-points, bands at 8 k-points): 66 s on 16 vCPUs (AMD EPYC).", "Our DFT code, r²SCAN single point with band energies (16 atoms, 108 k-points, bands at 4 k-points): 10 s on 4 vCPUs (AMD EPYC).", "Our DFT code, r²SCAN DFPT Γ-point phonons, permittivity and Born charges with their ground state (16 atoms, 72 k-points, further k-points of its own for the field's response): 4 s on one H100 GPU.", "pydefect, finite-size charge corrections, 22 runs: 2 to 3 s each on 4 vCPUs, summing to 49 s.", "Its runs, timed or not, include those on the perfect crystal, and any on an element, but not those behind its hull of competing phases."]}}